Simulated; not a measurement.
{"formula": "AgP3O8", "space_group": "C2/m", "property": "dielectric response", "method": {"name": "r²SCAN perturbation theory, at 0 K", "program": "dft", "known_error": "In our tests against measurements, in r²SCAN, electronic permittivities under 5, in transition metals' compounds, were typically 10% off (4 crystals), and static ones under 20 were 4% off (85, mostly measured at room temperature)."}, "notes": ["The indices and the reflectance, at normal incidence, hold well below the gap and above the vibrations, and the polarisability is by Clausius and Mossotti's relation. A single permittivity is a mean over directions, and the single index and the reflectance follow from the mean electronic permittivity. The principal indices are listed lowest first, and the birefringence is their spread.", "Tensors have x along a and y in the plane of a and b, and a Born tensor is that of the atom at its site's listed position, with a row for each direction of the field. An element's sites are numbered in the structure's order.", "The listed frequencies are harmonic, at Γ and transverse, with each degenerate set given once, and a negative one is imaginary. Stability away from Γ wasn't calculated.", "The remaining notes are on the crystal's structure and ground state.", "r²SCAN puts Cu's and Ag's filled d levels too high, so such a compound's gap is typically 0.8 to 1.5 eV too narrow, and can close."], "caution": "Some of these results are doubtful; see the notes after them.", "structure": {"cell": {"a": 7.595, "b": 4.857, "c": 7.734, "beta": 86.93}, "sites": [["Ag", "2a", 0, 0, 0], ["P", "2c", 0, 0, 0.5], ["P", "4i", 0.3412, 0, 0.689], ["O", "4i", 0.2129, 0, 0.5398], ["O", "4i", 0.2663, 0, 0.8689], ["O", "8j", 0.0369, 0.2436, 0.3437]], "relaxed_in": "r²SCAN", "starting_structure": "a calculated one from the Open Quantum Materials Database"}, "values": {"static_permittivity": 8.73, "electronic_permittivity": 2.84, "ionic_permittivity": 5.89, "refractive_index": 1.69, "principal_refractive_indices": [1.657, 1.673, 1.725], "birefringence": 0.068, "reflectance_below_the_gap": 0.065, "electronic_polarisability_Å3_per_formula_unit": 12.9, "static_permittivity_tensor": [[6.53, 0, 0.54], [0, 12.6, 0], [0.54, 0, 7.05]], "electronic_permittivity_tensor": [[2.87, 0, -0.11], [0, 2.8, 0], [-0.11, 0, 2.85]], "born_charges_e": [{"site": "Ag", "mean": 1.31, "tensor": [[1.44, 0, -0.13], [0, 0.93, 0], [-0.31, 0, 1.54]]}, {"site": "P1", "mean": 4.96, "tensor": [[5.18, 0, -0.9], [0, 5.43, 0], [0.67, 0, 4.27]]}, {"site": "P2", "mean": 3.75, "tensor": [[3.73, 0, 0.16], [0, 3.94, 0], [-0.39, 0, 3.59]]}, {"site": "O1", "mean": -1.78, "tensor": [[-2.64, 0, -0.84], [0, -1.14, 0], [-0.7, 0, -1.56]]}, {"site": "O2", "mean": -1.42, "tensor": [[-1.36, 0, 0.43], [0, -1.04, 0], [0.41, 0, -1.86]]}, {"site": "O3", "mean": -1.84, "tensor": [[-1.52, -0.8, 0.38], [-0.81, -2.47, 0.58], [0.25, 0.61, -1.54]]}], "infrared_active_frequencies_cm-1": [30, 63, 153, 217, 304, 317, 436, 444, 486, 519, 549, 655, 663, 740, 948, 1006, 1081, 1226], "permittivity_that_each_adds": [1.74, 0.9, 0.19, 0.13, 0.11, 0.03, 1.02, 0.07, 0.56, 0.05, 0.14, 0.07, 0.16, 0.13, 0.24, 0.16, 0.09, 0.11], "other_optical_frequencies_cm-1": [-31, 207, 210, 271, 315, 446, 520, 531, 549, 589, 682, 888, 939, 1089, 1296], "highest_polar_longitudinal_frequency_cm-1": 1310}, "ground_state": {"method": "r²SCAN", "program": "dft", "energy_above_hull_meV_per_atom": 42, "magnetic_order": "none"}, "notes_on_the_results": {"notes": ["Of the 5.89 that the ions add to the mean permittivity, 1.74 comes from the vibration at 30 cm⁻¹ (kinetic energy 67% Ag, 20% O and 13% P), 1.02 from that at 436 cm⁻¹ (56% O and 44% P) and 0.90 from that at 63 cm⁻¹ (67% Ag, 20% O and 13% P).", "The lowest optical vibration's kinetic energy is 99% O, and the highest one's 58% O and 42% P.", "The lowest frequency is too near zero to tell whether the crystal would distort, since for such a vibration a real one under 32 cm⁻¹ can't be told from an imaginary one.", "By site, the lowest vibration's kinetic energy is 85% O3 and 12% O2.", "The structure's symmetry forbids piezoelectricity."]}, "run_times": {"this_property": ["r²SCAN DFPT Γ-point phonons, permittivity and Born charges with their ground state (12 atoms, 64 k-points, further k-points of its own for the field's response): 27 s on 16 vCPUs (Intel Xeon)."]}}